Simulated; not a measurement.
{"formula": "Mg8RhSn2", "space_group": "Immm", "property": "optical response and colour of a metal", "method": {"name": "r²SCAN", "program": "dft", "known_error": "In our tests on 21 metals, its reflectance near 633 nm missed the measured one by 4 percentage points in the median, but by 19 to 28 in copper, TiN and AuAl₂, and in an earlier test by 38 in VN."}, "notes": ["The spectrum is that of independent particles, without local fields or spin–orbit coupling. The free electrons' damping isn't calculated, but taken as 0.1 eV. The transitions between bands are smeared by 0.1 eV, and their lifetimes, which would smooth peaks and dips, are left out.", "A reflectance is a flat surface's at normal incidence, and the colour is that of its mirror reflection in daylight. They and ε are means over polarisations. The film is free-standing and has that mean ε, and the sunlight is AM1.5G. The sphere is far smaller than the wavelength, and a value for a range is a mean over photon energy.", "The lowest plasmon is taken as the first energy at which ε₁ rises through zero with an ε₂ under 2, or under 5 if that zero is sharp. The strongest peak of energy loss can lie far higher. Over 8 eV ε₁ often grazes zero, so the plasmon can be many eV wide, and another zero could have counted. Its energy hasn't been tested against measurement."], "values": {"unscreened_plasma_energy_of_free_electrons_eV": 3.99, "least_unscreened_plasma_energy_over_polarisations_eV": 3.6, "polarisation_of_plasmon_and_onset": "along a", "lowest_plasmon_eV": 12.35, "interband_onset_eV": null, "reflectance_percent": {"450 nm": 66, "550 nm": 67, "633 nm": 64, "650 nm": 64}, "permittivity_at_633_nm": {"ε1": -2.4, "ε2": 36}, "interband_ε2": {"0.5 eV": 46, "0.75 eV": 22, "1 eV": 20, "1.25 eV": 24, "1.5 eV": 33, "2 eV": 35, "3 eV": 16, "5 eV": 3.2}, "plasmonic_quality_−ε1/ε2_at_633_nm": 0.07, "colour_CIELAB": {"L*": 85, "a*": -2, "b*": 0, "C*": 3}, "sunlight_absorbed_by_an_opaque_piece_percent": 38, "daylight_through_a_10_nm_film_percent": 12, "width_of_hyperbolic_range_eV": 0.0, "absorption_of_a_small_sphere_in_water_um2_per_um3": {"400 to 700 nm": 9.8, "700 to 1350 nm": 3.9}, "mean_interband_ε2_from_800_to_2500_nm": 26}, "structure": {"cell": {"a": 4.756, "b": 6.833, "c": 14.373}, "sites": [["Mg", "4g", 0, 0.2279, 0], ["Mg", "4i", 0, 0, 0.1762], ["Mg", "8l", 0, 0.2434, 0.3674], ["Rh", "2b", 0, 0.5, 0.5], ["Sn", "4j", 0.5, 0, 0.3205]], "relaxed_in": "r²SCAN", "starting_structure": "a calculated one from the Alexandria database"}, "ground_state": {"method": "r²SCAN", "program": "dft", "energy_above_hull_meV_per_atom": 54, "magnetic_order": "none"}, "notes_on_the_results": {"notes": ["The free electrons' plasma energy is 3.99 eV (4.6 along a, 3.7 along b and 3.6 along c). The plasmon is given for light polarised along a, where the crystal conducts best. That polarisation's ε₁ first rises through zero at 1.08 eV, but with an ε₂ of 18 that is too damped to count as a plasmon. The lowest zero that is sharp, or has little loss, is the plasmon at 12.35 eV.", "Up to 8 eV, the mean ε₂ of the transitions between bands has a local peak of 41 at 1.8 eV. For light polarised along a, the ε₂ of the transitions between bands is already over 1 at 0.3 eV, the lowest energy that is looked at, so no onset is given. A clear window, in which it stays under 1 just above the plasmon, is looked for only where the plasmon lies under 5 eV.", "At 633 nm, by axis, ε is 2.5 + 34i along a, −6.8 + 43i along b and −2.8 + 32i along c. Depending on the polarisation, it reflects 61% along a, 68% along b and 62% along c, a contrast of 7 points.", "The absorption of a small sphere of it in water has no strong, clear peak between 0.5 and 5 eV, but rises to 116 μm² per μm³ by 5 eV. The sphere's plasmon needs ε₁ near −3.5 and a small ε₂.", "From 1.74 eV to 2.17 eV, ε₁ is negative for one polarisation and positive for another, and that is the widest of several such stretches. But to count as hyperbolic it has to be larger in size than ε₂ in both, and no such range is 0.05 eV wide. Within that stretch it comes nearest at 1.91 eV, where ε is 4.0 + 35i along a, −5.5 + 46i along b and −2.9 + 33i along c.", "The remaining notes are on the crystal's structure and ground state.", "The crystal's relaxation began in space group C2/m with 11 atoms in the primitive cell, and ended within 0.03 Å of the higher symmetry of space group Immm."]}, "run_times": {"this_property": ["r²SCAN single point with independent-particle optics (11 atoms, 243 k-points, 136 bands, k·p interpolation between the k-points): 38 s on 16 vCPUs (AMD EPYC)."]}}